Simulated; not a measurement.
{"material": "amorphous Ga₄₆Zn₃₈Ge₁₆ oxide", "family": "amorphous oxide semiconductors", "design": {"base": "Ga", "second": "Zn", "second_percent": 38, "third": "Ge", "third_percent": 16, "fourth": null, "fourth_percent": 0}, "nominal_atomic_percent": {"Ga": 19.25, "Ge": 6.69, "O": 58.16, "Zn": 15.9}, "method": "One cell of this glass, which learned potentials quenched from the melt and DFT then relaxed. One cell's values scatter about the glass's. Springs kept the hot anions from pairing. So fast a quench leaves more disorder than a real glass has, and the composition may really crystallise or unmix. VASP then calculated the cells in r²SCAN+rVV10 at one k-point, without spin. A cell counts as relaxed if no force is over 0.15 eV/Å. A learned potential proposes how the ions follow a strain or a field, and directions in which it slides are pinned. That can leave one cell's modulus a fifth too high. The moduli are Voigt's averages, an upper bound. Neighbours are counted within 1.32 times the cation's usual distance to its three nearest anions, and their means are over the cations. The mean bond length averages each kind of bond's median. The formation energy is from the elements' crystals and molecules, whose runs had their own cutoff and k-meshes, with no correction. The electrons' responses are plain r²SCAN's. The spectrum is of independent electrons on a finer mesh, with the empty bands raised by HSE06's shift. Tauc's line is fitted where α is 30,000 to 200,000 per cm, and no gap is given where it ends well below the cells' lowest transitions. The index is at 633 nm, from ε∞ in a finite field, with that spectrum's dispersion.", "check_against_measurements": {"summary": "Against measurements on dense films and bulk glasses of oxides and oxynitrides, this method's mean error, and its root-mean-square error in a change, were: density 1% low and 5% (45 cases); Young's modulus 18% low and 21% (29 cases); index 1% high and 3% (34 cases); dielectric constant κ 3% low and 37% (76 cases); Tauc gap 13% low and 23% (31 cases, and 1 with no value). Over amorphous materials of all sorts, they were 1% high and 2% for 50 bond lengths, and 1% high and 13% for 53 coordination numbers. No formation energy or thermal conductivity was compared.", "properties": {"density": {"bar": "met", "least_change_taken_as_resolved": "12%"}, "Young's modulus": {"bar": "missed, with an error in a change of 21% (23% among films), against a bar of 11% and 64% for predicting no change", "least_change_taken_as_resolved": "26%"}, "refractive index": {"bar": "missed, with an error in a change of 4.1% among films, against a bar of 3.5% and 19% for predicting no change", "least_change_taken_as_resolved": "7%"}, "dielectric constant κ": {"bar": "missed, with an error in a change of 37% (45% among films), against a bar of 15% and 90% for predicting no change", "least_change_taken_as_resolved": "57%"}, "mean bond length": {"bar": "missed, with an error in a change of 2.7% among films, against a bar of 2% and 22% for predicting no change", "least_change_taken_as_resolved": "4%"}, "mean coordination number": {"bar": "missed, with an error in a change of 13% (15% among films), against a bar of 10% and 69% for predicting no change", "least_change_taken_as_resolved": "17%"}}}, "atoms_in_the_cell": {"Ga": 20, "Ge": 7, "O": 60, "Zn": 16}, "density_g_per_cm3": 5.177, "youngs_modulus_gpa": 94.119, "mean_coordination": 4.419, "mean_bond_length_angstrom": 1.909, "formation_energy_ev_per_atom": -1.823, "static_dielectric_constant": 11.851, "refractive_index": 1.901, "bulk_modulus_gpa": 99.032, "shear_modulus_gpa": 35.077, "electronic_dielectric_constant": 3.5, "hse06_gap_between_levels_at_gamma_ev": 3.417, "failures": [], "structure_from_the_learned_potential": {"cubic_cell_side_angstrom": 10.806, "positions_angstrom": {"Ga": [[6.823, 5.968, 5.073], [8.214, 9.145, 6.88], [9.717, 6.614, 8.409], [2.098, 10.099, 8.418], [0.665, 8.125, 5.884], [5.301, 10.62, 8.773], [4.14, 5.618, 6.489], [10.342, 0.727, 7.843], [1.537, 5.482, 7.647], [6.567, 8.972, 4.002], [4.848, 8.87, 6.217], [1.695, 5.31, 4.472], [10.018, 3.503, 9.096], [4.825, 3.094, 8.784], [2.215, 9.87, 0.65], [6.231, 6.625, 1.896], [7.093, 1.307, 2.091], [4.623, 4.123, 3.58], [8.438, 9.398, 1.748], [7.245, 4.026, 0.101]], "Ge": [[0.555, 3.806, 1.876], [7.486, 3.01, 4.821], [7.118, 8.488, 9.472], [2.096, 2.053, 10.288], [5.113, 9.544, 1.285], [1.489, 0.02, 5.323], [3.503, 6.405, 1.454]], "O": [[0.086, 5.46, 1.551], [0.558, 6.799, 4.496], [3.156, 6.258, 7.912], [4.869, 9.701, 4.406], [3.477, 9.433, 1.967], [6.983, 3.015, 6.481], [1.222, 3.814, 3.518], [2.479, 6.834, 2.797], [4.174, 2.49, 3.055], [6.444, 4.328, 4.133], [4.171, 9.753, 7.646], [9.682, 8.701, 5.643], [7.031, 9.904, 8.371], [0.603, 9.172, 1.093], [1.757, 3.561, 0.643], [5.843, 7.362, 9.24], [0.169, 0.524, 4.216], [8.601, 6.028, 5.326], [0.82, 1.284, 6.617], [8.382, 7.838, 8.207], [5.771, 1.513, 8.468], [7.154, 1.575, 3.921], [3.796, 2.798, 10.282], [9.427, 7.855, 2.357], [0.32, 1.954, 9.899], [1.021, 4.595, 6.114], [1.606, 9.563, 6.686], [1.556, 9.191, 4.31], [6.712, 8.66, 5.892], [4.731, 5.247, 2.073], [0.161, 10.122, 8.867], [7.48, 5.708, 0.967], [6.266, 4.15, 9.337], [2.619, 1.094, 8.716], [6.406, 7.077, 3.692], [8.105, 9.865, 3.599], [9.009, 3.574, 10.643], [0.786, 4.503, 8.983], [2.994, 0.924, 5.266], [8.458, 0.413, 1.224], [5.96, 5.737, 6.636], [9.106, 4.912, 7.949], [0.415, 6.998, 7.397], [3.813, 3.639, 7.337], [2.486, 0.867, 0.73], [2.698, 9.065, 9.826], [9.211, 2.107, 8.229], [5.426, 0.4, 1.981], [10.336, 6.873, 10.115], [3.519, 4.94, 4.824], [6.466, 2.765, 1.164], [8.804, 0.124, 6.693], [8.374, 8.702, 10.732], [9.212, 3.303, 4.877], [3.932, 7.438, 5.584], [4.827, 7.52, 1.034], [5.544, 9.827, 10.424], [10.223, 2.526, 2.145], [6.594, 8.804, 1.973], [2.817, 6.265, 10.698]], "Zn": [[4.342, 0.748, 3.85], [1.051, 5.57, 10.594], [3.311, 8.368, 3.918], [3.902, 7.45, 9.401], [10.41, 8.868, 10.234], [7.15, 4.645, 7.71], [9.335, 10.596, 4.806], [9.864, 4.731, 6.029], [0.726, 8.072, 2.698], [10.69, 2.378, 4.089], [7.509, 1.48, 7.572], [4.473, 2.175, 1.176], [9.707, 1.706, 0.476], [2.635, 2.158, 6.903], [9.286, 6.42, 0.962], [9.334, 7.33, 4.197]]}}, "structure_relaxed_by_dft": {"cubic_cell_side_angstrom": 10.783, "positions_angstrom": {"Ga": [[6.811, 5.963, 5.077], [8.199, 9.13, 6.862], [9.705, 6.608, 8.383], [2.113, 10.08, 8.4], [0.679, 8.101, 5.868], [5.274, 10.608, 8.765], [4.135, 5.588, 6.479], [10.322, 0.724, 7.806], [1.559, 5.46, 7.643], [6.558, 8.955, 3.996], [4.825, 8.845, 6.2], [1.713, 5.293, 4.454], [9.998, 3.494, 9.082], [4.812, 3.116, 8.756], [2.189, 9.872, 0.678], [6.225, 6.651, 1.879], [7.071, 1.302, 2.092], [4.641, 4.104, 3.553], [8.436, 9.378, 1.746], [7.226, 4.03, 0.111]], "Ge": [[0.519, 3.799, 1.887], [7.468, 2.994, 4.827], [7.1, 8.481, 9.459], [2.089, 2.078, 10.261], [5.084, 9.505, 1.283], [1.501, 0.007, 5.291], [3.49, 6.366, 1.439]], "O": [[0.08, 5.464, 1.571], [0.548, 6.763, 4.49], [3.169, 6.254, 7.913], [4.86, 9.681, 4.404], [3.449, 9.426, 2.003], [6.953, 3.011, 6.486], [1.214, 3.791, 3.518], [2.459, 6.796, 2.783], [4.147, 2.48, 3.033], [6.452, 4.323, 4.118], [4.142, 9.719, 7.645], [9.667, 8.684, 5.631], [7.009, 9.898, 8.343], [0.567, 9.177, 1.105], [1.728, 3.556, 0.655], [5.838, 7.334, 9.243], [0.192, 0.504, 4.162], [8.591, 6.007, 5.346], [0.814, 1.289, 6.567], [8.368, 7.83, 8.197], [5.743, 1.526, 8.459], [7.094, 1.564, 3.931], [3.771, 2.846, 10.249], [9.404, 7.83, 2.364], [0.316, 1.936, 9.884], [1.049, 4.565, 6.105], [1.609, 9.547, 6.669], [1.557, 9.152, 4.29], [6.696, 8.622, 5.885], [4.743, 5.237, 2.048], [0.166, 10.094, 8.834], [7.467, 5.717, 0.953], [6.248, 4.169, 9.323], [2.616, 1.112, 8.685], [6.38, 7.06, 3.692], [8.086, 9.868, 3.581], [8.997, 3.584, 10.635], [0.81, 4.464, 8.971], [3.008, 0.918, 5.25], [8.433, 0.412, 1.205], [5.953, 5.741, 6.645], [9.099, 4.898, 7.94], [0.434, 6.978, 7.384], [3.803, 3.658, 7.299], [2.519, 0.889, 0.723], [2.694, 9.053, 9.834], [9.186, 2.1, 8.218], [5.413, 0.383, 1.975], [10.326, 6.856, 10.094], [3.536, 4.925, 4.795], [6.436, 2.76, 1.163], [8.783, 0.134, 6.662], [8.37, 8.691, 10.71], [9.197, 3.28, 4.887], [3.896, 7.411, 5.569], [4.783, 7.53, 1.034], [5.548, 9.801, 10.404], [10.153, 2.526, 2.16], [6.585, 8.764, 1.959], [2.814, 6.23, 10.655]], "Zn": [[4.349, 0.742, 3.823], [1.044, 5.554, 10.581], [3.308, 8.338, 3.89], [3.895, 7.439, 9.377], [10.388, 8.86, 10.202], [7.152, 4.651, 7.704], [9.334, 10.571, 4.782], [9.871, 4.709, 6.025], [0.713, 8.027, 2.687], [10.683, 2.359, 4.107], [7.485, 1.469, 7.576], [4.445, 2.16, 1.154], [9.681, 1.696, 0.474], [2.633, 2.163, 6.861], [9.269, 6.411, 0.953], [9.32, 7.296, 4.198]]}}, "run_times": ["melt and quench on the learned potential PET-MAD-S 1.6 (with VASP's single points, to correct its pressure), 6 runs (103 to 105 atoms): 2,921 to 3,730 s each on 16 vCPUs (AMD EPYC).", "r²SCAN+rVV10 relaxation in VASP, 6 runs (103 to 105 atoms): 684 to 2,176 s each on 16 vCPUs (AMD EPYC, Intel Xeon).", "r²SCAN response to a field in VASP, 4 runs (103 to 105 atoms): 1,875 to 3,191 s each on 16 vCPUs (AMD EPYC, Intel Xeon).", "r²SCAN+rVV10 force constants in VASP, 4 runs (103 to 105 atoms): 1,246 to 1,959 s each on 16 vCPUs (AMD EPYC, Intel Xeon).", "r²SCAN+rVV10 elastic constants in VASP, 6 runs (103 to 105 atoms): 1,833 to 3,417 s each on 16 vCPUs (AMD EPYC, Intel Xeon).", "HSE06 levels in VASP, 4 runs (103 to 105 atoms): 246 to 457 s each on 16 vCPUs (AMD EPYC, Intel Xeon).", "r²SCAN optical spectrum in VASP, 4 runs (103 to 105 atoms): 1,686 to 2,236 s each on 16 vCPUs (AMD EPYC)."]}